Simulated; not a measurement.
{"formula": "In2Te2Se", "space_group": "Cc", "property": "large polarons", "method": {"name": "r²SCAN+rVV10, by Fröhlich's model and Feynman's solution of it, from the band masses, the Born charges and the vibrations at Γ, with the response to a field in r²SCAN", "program": "dft", "known_error": "In our tests on six simple semiconductors and halides, the electrons' coupling lay within 20% of the value that follows from measurements in five (listed by Devreese, arXiv:cond-mat/0004497) and was half of it in CuCl (whose measured phonon we took from memory), and holes, edges of d or f bands and compounds of Pb, Bi or Po weren't tested."}, "notes": ["Spin–orbit coupling is left out. Where the edge is made of the p, d or f levels of In or Te or Se, it can change a mass severalfold, and the other values change with the mass.", "Masses are in electron masses, at the polar phonons' energy from each band edge, and α is the Fröhlich coupling. The model leaves out short-range forces, which can trap a carrier whatever its α.", "The remaining notes are on the crystal's structure and ground state.", "The gap in r²SCAN+rVV10 is typically 20 to 30% too narrow, by our tests.", "With spin–orbit coupling a gap in r²SCAN+rVV10 is usually too narrow, so it needn't be nearer the real one than the gap without."], "caution": "Some of these results are doubtful; see the notes after them.", "structure": {"cell": {"a": 7.445, "b": 12.829, "c": 7.536, "beta": 109.44}, "sites": [["In", "4a", 0, 0.0895, 0], ["In", "4a", 0.046, 0.2575, 0.5094], ["Te", "4a", 0.1494, 0.2773, 0.9034], ["Te", "4a", 0.1939, 0.076, 0.3937], ["Se", "4a", 0.1397, 0.4185, 0.3629]], "relaxed_in": "r²SCAN+rVV10", "starting_structure": "a calculated one, made by putting other elements into a structure from the Materials Project or the Crystallography Open Database and relaxing it with the learned potential PET-OMat"}, "values": {"electron_frohlich_coupling": null, "electron_polaron_binding_meV": null, "electron_polaron_mass_m_e": null, "hole_frohlich_coupling": null, "hole_polaron_binding_meV": null, "hole_polaron_mass_m_e": null, "mean_longitudinal_polar_phonon_meV": null}, "ground_state": {"method": "r²SCAN+rVV10", "program": "dft", "energy_above_hull_meV_per_atom": 11, "magnetic_order": "none"}, "notes_on_the_results": {"notes": ["A polar vibration is so soft that the coupling depends on small errors in the forces. The lowest polar one lies at 32 cm⁻¹, and its kinetic energy is 39% In, 35% Te and 26% Se. Adding (2.5 meV)² to the square of each vibration's energy changes the coupling by more than our limit of 8%.", "ε∞ is 8.08 and ε₀ is 12.4, and 1/ε∞ − 1/ε₀, as a mean over directions, is 0.0426. The longitudinal polar modes that screen most lie between 7 and 29 meV. One mean stands for them only roughly. Of all this, only ε∞ counts as a value.", "Electrons, at Γ: the conductivity mass is 0.15, and α uses ⟨√m⟩² = 0.15. Summed over the polar modes, α is 0.50, and with a mean phonon of 16 meV the length √(ħ/2mω) is 40.8 Å. The polaron is bound by 7.9 meV, and its mass is 0.16. None of these numbers for the electrons counts as a value, since they rest on that soft vibration.", "Holes, at Γ: the conductivity mass is 0.39, and α uses ⟨√m⟩² = 0.53, over 2 bands. Summed over the polar modes, α is 0.97, and with a mean phonon of 16 meV the length √(ħ/2mω) is 21.4 Å. The polaron is bound by 15.3 meV, and its mass is 0.51. With the band's anisotropy, the coupling is taken to add to the polaron's mass as α = 1.40 would in a round band. By direction and band, the masses run from about 0.13 to 2.3 or more, so one mass stands for them only roughly. None of these numbers for the holes counts as a value, since they rest on that soft vibration.", "With so narrow a calculated gap, ε∞ and a light band's mass can be far off, and the polarons' values with them."]}, "run_times": {"this_property": ["r²SCAN+rVV10 finite-difference Γ-point phonons with their ground state (10 atoms, 84 k-points): 3.0 min on 16 vCPUs (AMD EPYC).", "r²SCAN DFPT permittivity and Born charges with their ground state (10 atoms, 84 k-points, 288-point k-mesh for the density and further k-points of its own for the field's response): 2.4 min on 16 vCPUs (AMD EPYC).", "r²SCAN+rVV10 single point with band energies (10 atoms, 3×3×3 k-mesh, bands at 105 k-points): 18 s on 16 vCPUs (AMD EPYC).", "Together these used 91 vCPU-minutes."]}}